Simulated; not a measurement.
{"formula": "GaAs", "space_group": "F-43m", "property": "a dopant's or impurity's charge states, levels and formation energy", "of": {"defect": "V on Ga's site"}, "series": ["Guests on Ga's site in GaAs (F-43m)", "V on Ga's site in different crystals"], "results": {"r²SCAN": {"method": {"name": "r²SCAN supercell at one k-point, searched from several starting structures in PBEsol, corrected for its size, and set against HSE06's band edges, with the energies of the states that are stable or nearly so from a larger supercell of 128 atoms at four k-points", "program": "VASP 6.6.1 for the supercells and the alignment of the band edges, and our DFT code for the host's permittivities, gap in HSE06 and competing phases, with our own scripts for the search, the relaxations and the size correction", "known_error": "As it's run here, against 45 measured levels of 3d metals on a site (19 in Si or Ge), this method was 0.21 eV off on average, or 17% of the gap (101% at worst), and mostly too high, where guessing mid-gap is 24% off. Any that it didn't find in the gap (8) count as at its edge. That missed our pass mark, since it often mistook the change from one guest to another. As it's run here, 30 levels of 3d metals were 0.19 eV from measured ones on average, or 22% of their mean depth, and mostly too high. Any that it didn't find in the gap (1) count as at its edge. The tests of the method as it's run here weren't blind: the calculation, and our rules for which values count, were refined after results on those cases had been seen, though nothing was fitted to them. With earlier builds and no larger supercell, a blind test passed our mark on 28 levels of Ti to Cu, nearly all in tetrahedral semiconductors, whose depths were 0.18 eV from measured ones on average (21% of the mean depth), though both in gaps of over 3.5 eV were 0.8 eV too high. Formation energies were checked only for 8 interstitial 3d metals in Si, and were 0.43 eV (16%) from measured ones on average, and mostly too low.", "formation_energies": "They are VASP's, all lowered by 0.03 eV, which is our DFT code's difference from it on single points at a charge of 0, each with its own elements. That is because VASP's PAW files here are lighter."}, "values": {"host_band_gap_in_HSE06_eV": 1.36, "stable_charges": [0, -1], "further_charges_may_be_stable": true, "transition_levels": [{"charges": "0/-1", "above_valence_band_eV": 1.34, "below_conduction_band_eV": 0.02}], "formation_energy_with_fermi_level_at_valence_band_top_eV": {"0": 1.19, "-1": 2.52, "-2": 4.67}, "formation_energy_with_fermi_level_in_mid_gap_eV": 1.19, "growth_for_these_energies": {"favours_the_defect": "most", "chemical_potentials_from_elements_at_0_K_eV": {"V": -1.33, "Ga": -0.9}, "in_equilibrium_with": ["solid VAs from the Materials Project"]}, "unpaired_electrons": {"0": 2, "-1": 3}}, "bader_charges": {"method": "Bader's partition of r²SCAN's density in our DFT code, on VASP's structures and spins, in units of e. They are usually much smaller than formal charges.", "by_the_cell's_charge": {"0": {"guest": 1.23, "atom_that_it_replaces": 0.77, "nearest_neighbours": [{"element": "As", "count": 4, "mean_charge": -0.89, "in_the_perfect_crystal": -0.77}]}, "−1": {"guest": 1.1, "atom_that_it_replaces": 0.77, "nearest_neighbours": [{"element": "As", "count": 4, "mean_charge": -0.91, "in_the_perfect_crystal": -0.77}]}}}, "second_code": {"method": "Our DFT code repeated the stable states in r²SCAN as single points on VASP's structures and spins, with its own PAW files and its own energies of the elements. It then searched each for a lower electronic state, with the spin free and the atoms held. The structures, the band edges, any change in a larger supercell and any hydrogen-like estimate are taken from the first calculation, so those aren't checked.", "levels_above_valence_band": {"(0/−1)": {"VASP_eV": 1.34, "dft_eV": 1.34, "difference_as_percent_of_the_gap": 0.1}}, "formation_energy_from_the_elements_in_mid_gap": {"VASP_eV": 0.79, "dft_eV": 0.76, "difference_as_percent": -3.4}, "search_by_charge": {"0": "It found no state more than 0.05 eV lower.", "−1": "It found no state more than 0.05 eV lower."}}}, "HSE06": {"method": {"name": "HSE06 supercell at one k-point, with the atoms relaxed from where r²SCAN left them after a search in PBEsol, and corrected for its size, with r²SCAN's changes of energy in a larger supercell of 128 atoms at four k-points", "program": "Our DFT code, after the semilocal runs in VASP 6.6.1, with our own scripts for the search, the relaxations and the size correction", "known_error": "As it's run here, against 45 measured levels of 3d metals on a site (19 in Si or Ge), this method was 0.18 eV off on average, or 16% of the gap (101% at worst), where guessing mid-gap is 24% off. Any that it didn't find in the gap (7) count as at its edge. That missed our pass mark, since it often mistook the change from one guest to another. As it's run here, 30 levels of 3d metals were 0.18 eV from measured ones on average, or 21% of their mean depth. Any that it didn't find in the gap (5) count as at its edge. The tests of the method as it's run here weren't blind: the calculation, and our rules for which values count, were refined after results on those cases had been seen, though nothing was fitted to them."}, "values": {"host_band_gap_eV": 1.36, "stable_charges": [0, -1], "transition_levels": [{"charges": "0/-1", "above_valence_band_eV": 1.25, "below_conduction_band_eV": 0.11}]}}, "DD-RSH-CAM": {"method": {"name": "DD-RSH-CAM supercell at one k-point, with the atoms relaxed from where r²SCAN left them after a search in PBEsol, and corrected for its size, with r²SCAN's changes of energy in a larger supercell of 128 atoms at four k-points", "program": "Our DFT code, after the semilocal runs in VASP 6.6.1, with our own scripts for the search, the relaxations and the size correction", "known_error": "As it's run here, against 42 measured levels of 3d metals on a site (19 in Si or Ge), this method was 0.23 eV off on average, or 19% of the gap (89% at worst), where guessing mid-gap is 24% off. Any that it didn't find in the gap (7) count as at its edge. That missed our pass mark, since it often mistook the change from one guest to another. It gave no value for 3 more. As it's run here, 27 levels of 3d metals were 0.44 eV from measured ones on average, or 51% of their mean depth. We count that as a miss. Any that it didn't find in the gap (7) count as at its edge. It gave no value for 3 more, which may be the harder ones. The tests of the method as it's run here weren't blind: the calculation, and our rules for which values count, were refined after results on those cases had been seen, though nothing was fitted to them."}, "values": {"host_band_gap_eV": 1.57, "stable_charges": [0, -1], "transition_levels": [{"charges": "0/-1", "above_valence_band_eV": 1.17, "below_conduction_band_eV": 0.4}], "capture_of_a_carrier": {"check_of_the_relaxation_energy": {"method": "r²SCAN in VASP, on its own structures, corrected for each cell's size", "in_the_first_supercell_at_one_k_point_eV": 0.14, "in_128_atoms_with_four_k_points_eV": 0.16}, "charge_before": -1, "captures": "hole", "zero_phonon_line_eV": 1.17, "relaxation_energy_eV": 0.21, "mean_phonon_energy_meV": 23, "huang_rhys_factor": 9.2, "classical_barrier_to_nonradiative_capture_eV": 1.1, "emission_peak_if_radiative_eV": 0.96, "emission_width_at_300_K_eV": 0.25}}}}, "formation_energy_from_the_elements_in_mid_gap": {"about": "The guest comes from its element at 0 K, and any atom that it replaces returns to its own, so no compound limits their chemical potentials. The Fermi level is in the middle of HSE06's gap, and each method has its own lowest charge there. The elements have r²SCAN's structures and magnetic orders in each method, but for weak moments and moves worth under 0.05 eV, and any change that r²SCAN found in a larger supercell is added in each. Unless it's noted otherwise, the r²SCAN and rev-vdW-DF2 values are VASP's, shifted by our DFT code's difference from it on single points in r²SCAN. The HSE06 value comes from the same code and supercells as its levels, with no dispersion forces. The rev-vdW-DF2 value comes from single points in VASP on r²SCAN's structures and spins, at each charge within 0.5 eV of the lowest in r²SCAN. HSE06's and rev-vdW-DF2's formation energies haven't been checked against measurements. HSE06's value rests on elemental V, and a hybrid is poorly suited to a metal with partly filled d bands.", "r²SCAN": {"program": "VASP, shifted towards our DFT code", "charge": 0, "energy_eV": 0.76}, "HSE06": {"program": "our DFT code", "charge": 0, "energy_eV": 0.31, "by_charge_with_fermi_level_at_valence_band_top_eV": {"0": 0.31, "−1": 1.55}}, "rev-vdW-DF2": {"program": "VASP, shifted towards our DFT code", "charge": 0, "energy_eV": 1.28}, "agreement": {"on_the_sign": "they agree", "spread_eV": 0.97, "spread_as_percent_of_the_mean_size": 124}}, "explaining_quantities": {"about": "These are for the first supercell, and the charges that came out stable, except those whose energy is only an estimate. Each functional relaxes from the last one's structure, and stops once it's predicted to gain under 8 meV more (16 in r²SCAN, after its first step), so distances may be a few hundredths of an Å off its own minimum, or still the last one's. One k-point can split bonds that should be equal, by as much as 6% for a soft centre in a narrow gap, and so a splitting of that size doesn't show a real distortion. A guest's move off its site may be false too. Orbitals are Kohn–Sham ones at the supercell's one k-point, which misses the band edges, and count from that functional's own valence-band top with no correction for the cell's charge, so they aren't transition levels. The nearest atoms needn't all be bonded.", "host_band_edges_on_r²SCAN's_structure_with_the_mean_potentials_aligned": {"r²SCAN": {"valence_band_top_eV": 0.0, "conduction_band_bottom_eV": 0.93}, "HSE06": {"valence_band_top_eV": -0.17, "conduction_band_bottom_eV": 1.19}}, "host_static_permittivity_in_r²SCAN_principal_values": [13.6, 13.6, 13.6], "r²SCAN": {"moments_and_shares": "within VASP's atomic spheres", "nearest_atoms_of_the_replaced_atom_Å": {"As": [2.45, 2.45, 2.45, 2.45]}, "by_charge": {"0": {"nearest_atoms_Å": {"As": [2.46, 2.46, 2.48, 2.48]}, "guest_off_its_site_Å": 0.08, "largest_move_of_a_host_atom_Å": 0.05, "the_cell's_moment_μB": 2, "moment_on_the_guest_μB": 1.95, "highest_filled_orbital": {"eV": -0.2, "percent_on_the_guest": 4}, "lowest_empty_orbital": {"eV": 1.13, "percent_on_the_guest": 65}}, "-1": {"nearest_atoms_Å": {"As": [2.47, 2.47, 2.47, 2.47]}, "guest_off_its_site_Å": 0.08, "largest_move_of_a_host_atom_Å": 0.09, "the_cell's_moment_μB": 3, "moment_on_the_guest_μB": 2.35, "highest_filled_orbital": {"eV": 0.88, "percent_on_the_guest": 68}, "lowest_empty_orbital": {"eV": 1.71, "percent_on_the_guest": 57}}}}, "HSE06": {"moments_and_shares": "Hirshfeld's and Voronoi's, in our DFT code", "nearest_atoms_of_the_replaced_atom_Å": {"As": [2.45, 2.45, 2.45, 2.45]}, "by_charge": {"0": {"nearest_atoms_Å": {"As": [2.45, 2.45, 2.47, 2.48]}, "guest_off_its_site_Å": 0.09, "largest_move_of_a_host_atom_Å": 0.05, "the_cell's_moment_μB": 2, "moment_on_the_guest_μB": 2.04, "highest_filled_orbital": {"eV": -0.26, "percent_on_the_guest": 2}, "lowest_empty_orbital": {"eV": 1.61, "percent_on_the_guest": 48}}, "-1": {"nearest_atoms_Å": {"As": [2.48, 2.48, 2.48, 2.48]}, "guest_off_its_site_Å": 0.1, "largest_move_of_a_host_atom_Å": 0.11, "the_cell's_moment_μB": 3, "moment_on_the_guest_μB": 2.57, "highest_filled_orbital": {"eV": 0.45, "percent_on_the_guest": 50}, "lowest_empty_orbital": {"eV": 2.29, "percent_on_the_guest": 23}}}}, "DD-RSH-CAM": {"moments_and_shares": "Hirshfeld's and Voronoi's, in our DFT code", "nearest_atoms_of_the_replaced_atom_Å": {"As": [2.45, 2.45, 2.45, 2.45]}, "by_charge": {"0": {"nearest_atoms_Å": {"As": [2.46, 2.46, 2.48, 2.48]}, "guest_off_its_site_Å": 0.09, "largest_move_of_a_host_atom_Å": 0.06, "the_cell's_moment_μB": 2, "moment_on_the_guest_μB": 2.08, "highest_filled_orbital": {"eV": -0.24, "percent_on_the_guest": 2}, "lowest_empty_orbital": {"eV": 1.76, "percent_on_the_guest": 46}}, "-1": {"nearest_atoms_Å": {"As": [2.5, 2.5, 2.51, 2.51]}, "guest_off_its_site_Å": 0.11, "largest_move_of_a_host_atom_Å": 0.14, "the_cell's_moment_μB": 3, "moment_on_the_guest_μB": 2.66, "highest_filled_orbital": {"eV": 0.14, "percent_on_the_guest": 39}, "lowest_empty_orbital": {"eV": 2.39, "percent_on_the_guest": 2}}}}}, "structure": {"host": {"relaxed_in": "r²SCAN", "relaxed_by": "our DFT code", "cell": {"a": 5.668}, "sites": [["Ga", "4a", 0, 0, 0], ["As", "4c", 0.25, 0.25, 0.25]], "starting_structure": "a measured one from the Crystallography Open Database"}, "defect_in_r²SCAN": {"supercell_vectors_Å": [[-8.502, 0.0, 8.502], [0.0, 8.502, 8.502], [-8.502, 8.502, 0.0]], "the_16_nearest_atoms_from_the_guest_by_charge_Å": {"0": [["As", 1.44, -1.37, -1.46], ["As", -1.46, -1.37, 1.44], ["As", 1.4, 1.5, 1.39], ["As", -1.4, 1.49, -1.4], ["Ga", -0.01, -2.77, 2.84], ["Ga", 2.85, -2.77, 0.0], ["Ga", -0.01, -2.77, -2.86], ["Ga", -2.86, -2.77, -0.02], ["Ga", 2.83, 0.1, 2.83], ["Ga", -2.84, 0.1, -2.84], ["Ga", -2.86, 0.09, 2.84], ["Ga", 2.84, 0.09, -2.86], ["Ga", -0.01, 2.92, 2.82], ["Ga", 2.82, 2.92, -0.02], ["Ga", -2.84, 2.91, 0.0], ["Ga", -0.01, 2.91, -2.84]], "-1": [["As", 1.48, 1.32, 1.47], ["As", -1.46, 1.35, -1.47], ["As", -1.37, -1.49, 1.42], ["As", 1.43, -1.48, -1.37], ["Ga", -2.82, 2.75, -0.01], ["Ga", -0.01, 2.75, -2.83], ["Ga", 2.85, 2.74, 0.05], ["Ga", 0.05, 2.74, 2.85], ["Ga", -2.8, -0.1, 2.84], ["Ga", 2.84, -0.1, -2.8], ["Ga", -2.84, -0.07, -2.84], ["Ga", -2.8, -2.9, 0.04], ["Ga", 0.05, -2.9, -2.81], ["Ga", 2.87, -0.07, 2.87], ["Ga", 0.0, -2.9, 2.85], ["Ga", 2.85, -2.9, 0.0]]}}}, "notes": {"on all the methods": ["Charges from +2 to −2 were calculated, in a supercell of 54 atoms whose images lie 12.0 Å apart. There, at one mean-value k-point, away from Γ, VASP relaxed 33 defect structures with PBEsol, and then, with r²SCAN, the best at each charge that the defect held. A relaxation stops, often at its first step in the second functional, once it is predicted to gain under 4 meV more in the first or 8 meV in the second (16 after its first step), and that gain is counted. One that runs out of steps may have up to 50 meV left. The size correction (after Kumagai and Oba) uses a static permittivity of 13.6. Of the structures in PBEsol, 8 began from random distortions, at charges of 0 and −1. Where PBEsol left other forms near the best there, the lowest few were relaxed in r²SCAN too. That stage found no clearly lower state that is counted.", "Only the nearest neighbours are listed, so longer bonds may be left out.", "Every value leaves out spin–orbit coupling, which in r²SCAN narrows the host's gap by 0.11 eV (11%).", "The host was relaxed with its symmetry kept. On a coarser k-mesh that both codes took, VASP's gap with the supercell's PAW files differs from our DFT code's in HSE06 by −0.016 eV (−1.2%), and in DD-RSH-CAM by −0.075 eV (−4.7%). The conduction-band bottom is set by our DFT code's gap, so depths below it from VASP's cells would change by as much against VASP's own.", "DD-RSH-CAM's share of exact exchange comes from the electronic permittivity in r²SCAN, and wasn't made self-consistent. Fitted to the screening in the random-phase approximation on r²SCAN's bands, its inverse range is 1.20 Å⁻¹.", "The search can still miss a lower structure. In 91 settled defects of a random sample, twelve further random starting structures at each charge that they held lowered the least energy at some Fermi level by over 0.1 eV in 11, in r²SCAN's first supercell. The median of those falls was 0.4 eV (17% of the gap), and the largest 1.9 eV. Counting unstable charges too, 27 of 424 states fell by over 0.1 eV. This record's values include no such further random structures.", "To scale any error here, 0.1 eV is 7.4% of this crystal's gap in HSE06. The tests and other runs of ours that the methods' notes cite mostly used earlier builds of the programs."], "on r²SCAN": ["Aligned by the mean electrostatic potential, HSE06's valence-band top lies 0.17 eV below r²SCAN's, and its conduction-band bottom 0.25 eV above r²SCAN's, whose gap is 0.93 eV with the supercell's settings. Unless it is said below, a deep level stays put while those edges move, so its depth changes by that edge's shift.", "With r²SCAN, VASP also relaxed the states that are stable or nearly so in a larger supercell, of 128 atoms whose images lie 16.0 Å apart, and corrected them likewise. That changed their energies by +0.04 eV at 0 and +0.12 eV at −1. In that cell they and the perfect crystal were last relaxed with four k-points in place of one, which by itself changed their energies by up to 0.09 eV. The results include those changes, while the structures are the first cell's. Any other charge takes the change of the nearest one that was repeated. Counting from the valence-band top, the first cell alone gave (0/−1) at 1.25 eV.", "No positive state was found to be stable in the gap (though the crossing (+2/0) lies only 0.42 eV inside the valence band).", "At a charge of 0, with two unpaired electrons and 87% of the atoms' spin on one V, it has 4 As at 2.47 Å, where Ga had 4 As at 2.45 Å. At a charge of −1, with three unpaired electrons and 86% of the atoms' spin on one V, it has 4 As at 2.47 Å, where Ga had 4 As at 2.45 Å.", "Where V has a partly filled d or f shell, its levels are less sure, since r²SCAN misplaces such a shell. At a charge of +2 a state with two unpaired electrons lay lowest in PBEsol, but had some of its charge in a band. So the one that was kept, with no unpaired electrons, may be an excited state, and that charge more stable than it seems.", "At a charge of −2, where it isn't stable, the last carriers may be the band's own, which only so small a cell holds near the defect. The level (0/−1) lies inside r²SCAN's own conduction band, and would leave the gap if it moved with that edge to HSE06's. The level (0/−1) lies so near the conduction-band bottom that the charge −1 may not be stable.", "The chemical potentials rest on energies at 0 K in r²SCAN, by our DFT code, of the elements, the host and any competing phases, each relaxed within its symmetry and searched for lower magnetic states in small cells. Those phases were picked from lists of known and predicted crystals by earlier calculations and learned potentials' estimates, so one may have been missed. Unmeasured cells that seem to be only the host with a little of the guest weren't counted.", "The formation energy depends only on the difference between the two chemical potentials, and other pairs may give the same."], "on HSE06": ["Our DFT code then relaxed the perfect cell and five of the defect's structures in HSE06, on the same lattice. The perfect cell's atoms hardly moved. The valence-band top is the perfect cell's highest level, moved by HSE06's step from its k-point to the true top, and the gap of 1.4 eV is HSE06's by our DFT code.", "At each structure's end our DFT code searched for a lower electronic state, with the net spin free. The atoms were held in that search, so it can miss a state that is lower only once they have moved. At a charge of +2 it found a state 0.22 eV lower, with a net moment of 2.0 μB, which isn't counted, since a carrier is in a band or a wide orbital there, which gains too much by exchange with itself in so small a cell.", "With r²SCAN, VASP also relaxed the states that are stable or nearly so in a larger supercell, of 128 atoms whose images lie 16.0 Å apart, and corrected them likewise. That changed their energies by +0.04 eV at 0 and +0.12 eV at −1. In that cell they and the perfect crystal were last relaxed with four k-points in place of one, which by itself changed their energies by up to 0.09 eV. HSE06 wasn't run in that cell, and its energies at those charges are given the same changes. Any other charge takes the change of the nearest one that was repeated.", "As the Fermi level rises through the gap, the defect's charge goes from 0 to −1. (0/−1) lies 1.25 eV above the valence-band top and 0.11 eV below the conduction-band bottom. No positive state was found to be stable in the gap.", "Counting from the valence-band top, the study from r²SCAN's energies, in the same gap, has (0/−1) at 1.34 eV.", "At a charge of 0, with two unpaired electrons and 93% of the atoms' spin on one V, it has 4 As at 2.46 Å, where Ga had 4 As at 2.45 Å. At a charge of −1, with three unpaired electrons and 86% of the atoms' spin on one V, it has 4 As at 2.48 Å, where Ga had 4 As at 2.45 Å.", "The defect's own relaxation in HSE06 gained 0.01 eV at +2, 0.00 eV at 0, 0.01 eV at −1 and 0.01 eV at −2.", "Where V has a partly filled d or f shell, its levels are less sure, since its starting structures and spins come from semilocal functionals, and a hybrid too can misplace such a shell.", "The level (0/−1) lies so near the conduction-band bottom that the charge −1 may not be stable."], "on DD-RSH-CAM": ["Our DFT code then relaxed the perfect cell and five of the defect's structures in DD-RSH-CAM, on the same lattice. The perfect cell's atoms hardly moved. The valence-band top is the perfect cell's highest level, moved by DD-RSH-CAM's step from its k-point to the true top, and the gap of 1.6 eV is DD-RSH-CAM's by our DFT code. DD-RSH-CAM's share of exact exchange falls from 100% at short range to 9% at long range, which is the inverse of the crystal's electronic permittivity, and is half way between at 0.4 Å.", "At each structure's end our DFT code searched for a lower electronic state, with the net spin free. The atoms were held in that search, so it can miss a state that is lower only once they have moved. At a charge of +2 it found a state 0.79 eV lower, with a net moment of 2.0 μB, which isn't counted, since a carrier is in a band or a wide orbital there, which gains too much by exchange with itself in so small a cell.", "With r²SCAN, VASP also relaxed the states that are stable or nearly so in a larger supercell, of 128 atoms whose images lie 16.0 Å apart, and corrected them likewise. That changed their energies by +0.04 eV at 0 and +0.12 eV at −1. In that cell they and the perfect crystal were last relaxed with four k-points in place of one, which by itself changed their energies by up to 0.09 eV. DD-RSH-CAM wasn't run in that cell, and its energies at those charges are given the same changes. Any other charge takes the change of the nearest one that was repeated.", "As the Fermi level rises through the gap, the defect's charge goes from 0 to −1. (0/−1) lies 1.17 eV above the valence-band top and 0.40 eV below the conduction-band bottom. No positive state was found to be stable in the gap.", "Counting from the valence-band top, the study from r²SCAN's energies, in HSE06's gap of 1.4 eV, has (0/−1) at 1.34 eV. That puts (0/−1) 0.02 eV below HSE06's conduction-band bottom.", "At a charge of 0, with two unpaired electrons and 93% of the atoms' spin on one V, it has 4 As at 2.47 Å, where Ga had 4 As at 2.45 Å. At a charge of −1, with three unpaired electrons and 89% of the atoms' spin on one V, it has 4 As at 2.50 Å, where Ga had 4 As at 2.45 Å.", "The defect's own relaxation in DD-RSH-CAM gained 0.01 eV at +2, 0.00 eV at 0, 0.03 eV at −1 and 0.02 eV at −2.", "At a charge of −1 the defect can capture a hole from the valence-band top, which frees 1.17 eV. The atoms then move, by 2.9 amu^½ Å in mass-weighted distance, and give 0.21 eV to phonons, so the emission peaks at 0.96 eV. Of that relaxation, 0.02 eV is the correction for the cell's size, mostly for the ions' polarisation beyond it. The motion and its forces are only those within the cell. By the forces that set off that motion, the phonons' mean energy is 23 meV, and so the Huang–Rhys factor is 9.2. That makes the band 0.16 eV wide at half its height in the cold, and 0.25 eV at 300 K. The two states' parabolas cross 1.1 eV up, which is the classical barrier to capture without light. Any error in DD-RSH-CAM's gap passes into these energies. Stiff modes rule the phonons' mean energy, so the Huang–Rhys factor is a lower bound. This isn't the light of a transition within V's own d or f shells, which wasn't calculated. This hybrid's light, as it's calculated here, wasn't checked against measurement.", "Where V has a partly filled d or f shell, its levels are less sure, since its starting structures and spins come from semilocal functionals, and a hybrid too can misplace such a shell."]}, "run_times": ["HSE06 single point, with a search for lower states, in our DFT code (54 atoms): 16 s on one H200.", "HSE06 relaxation, with a search for lower states, in our DFT code (54 atoms): 11 s on one H100.", "HSE06 band edges of the host in our DFT code (2 atoms): 6 s on 16 vCPUs (AMD EPYC).", "HSE06 relaxation, with a search for lower states, in our DFT code, 5 runs (54 atoms): 19 to 52 s each on one H200.", "DD-RSH-CAM single point, with a search for lower states, in our DFT code, 2 runs (54 atoms): 31 to 34 s each on one H100.", "DD-RSH-CAM relaxation, with a search for lower states, in our DFT code, 6 runs (54 atoms): 18 to 70 s each on one H200.", "DD-RSH-CAM band edges of the host in our DFT code (2 atoms): 7 s on 16 vCPUs (AMD EPYC).", "DD-RSH-CAM relaxation, with a search for lower states, in our DFT code (54 atoms): 1,018 s on 8 vCPUs (Intel Xeon).", "HSE06 single point of a reference in our DFT code, 2 runs (1 to 4 atoms): 14 to 24 s each on 8 vCPUs (AMD EPYC).", "r²SCAN single point, with a search for lower states, in our DFT code, 3 runs (54 atoms): 32 to 80 s each on 8 vCPUs (AMD EPYC).", "r²SCAN single point of a reference in our DFT code, 2 runs (1 to 4 atoms): 3 to 4 s each on 8 vCPUs (AMD EPYC)."]}